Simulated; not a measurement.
{"formula": "CaNiH4", "space_group": "Cmcm", "property": "band gap", "method": {"name": "HSE06, without phonons or spin–orbit coupling", "program": "dft", "known_error": "In our tests on 44 magnetic insulators of 3d metals, HSE06 missed the measured gap, mostly an edge of absorption, by 0.7 eV on average, and was usually too wide."}, "notes": ["Whether the gap is direct is judged in the zone of the magnetic cell, which is twice as large as the crystal's primitive cell and folds its bands.", "HSE06 can open a false gap in a magnetic chalcogenide, pnictide or intermetallic compound of V, Cr, Fe, Co or Ni that is really a metal, or make a real gap far too wide: in one of our tests three times the measured one.", "The remaining notes are on the crystal's structure and ground state.", "r²SCAN can give a metal moments that are too large, or that the real one lacks, and can choose the wrong order."], "values": {"band_gap_eV": 1.01, "gap_type": "indirect", "least_direct_gap_eV": 1.21, "sizes_of_the_largest_moments_within_atomic_spheres_μB": {"Ni": 1.06}}, "structure": {"cell": {"a": 3.525, "b": 11.943, "c": 4.864}, "sites": [["Ca", "4c", 0, 0.3637, 0.25], ["Ni", "4c", 0, 0.0935, 0.25], ["H", "4a", 0, 0, 0], ["H", "4c", 0, 0.5874, 0.25], ["H", "8f", 0, 0.1857, 0.0167]], "relaxed_in": "r²SCAN", "starting_structure": "a calculated one from the Alexandria database"}, "ground_state": {"method": "r²SCAN", "program": "dft", "energy_above_hull_meV_per_atom": 0, "band_gap_eV": 0.0, "magnetic_order": "antiferromagnetic"}, "notes_on_the_results": {"notes": ["The structure was relaxed as a metal's, since r²SCAN leaves it no gap."]}, "run_times": {"this_property": ["HSE06 single point with band energies, 2 runs (24 atoms, 72 k-points, bands at 5 k-points, spin-polarised): 52 to 76 s each on 16 vCPUs (Intel Xeon)."]}}